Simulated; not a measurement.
{"property": "core-level binding energies and their shifts (XPS)", "surface": "bare β-Si₃N₄(10-10)", "species": "HfCl4 (hafnium tetrachloride), adsorbed whole. Its Hf is bonded to 2 N of the surface; 2 of its Cl are each bonded to 1 Si of the surface.", "structure_from": "r²SCAN+rVV10 in our DFT code relaxed it, after a search with a learned potential. It's the lowest structure found in which the adsorbate stays whole, but the search also met a lower product of a reaction. In that functional it lies at -1.94 eV from the clean slab and the free adsorbate.", "series": ["Core levels after adsorption of the compounds MCl4 on bare β-Si₃N₄(10-10), changing the central atom M"], "slab": "The slab was cut from the bulk crystal, with six planes of Si. Its lowest layers are held at the bulk's places, and their cut bonds are capped with H. Its top was annealed with the learned potential PET-MAD-S 1.6, and r²SCAN+rVV10 then chose among several forms. Here its cell has 36 Si, 48 N, 12 H, Hf and 4 Cl in all, on 1.32 nm², which makes 0.76 of the added species per nm². This is the cleaved face, on which half of the threefold Si atoms have sunk towards a fourth N. It has states in the gap.", "definition": "A binding energy is the energy that takes one electron out of that atom's core shell, with the other electrons relaxed and the nuclei held, as in the main line of an X-ray photoelectron spectrum (XPS). It counts from the clean face's vacuum level, with the substrate's own lines held where they are on the clean face, as spectra are aligned in practice. A measured spectrum counts from the sample's Fermi level, and so lies several eV lower, so it's the distances between the lines here, the substrate's included, that compare with one. A shift is this line less the other, so that a positive one is a higher binding energy. Its initial-state part is the change in the depth of the shell's Kohn–Sham level without a hole, and its final-state part is the rest, which is negative where the hole is better screened. Satellites, multiplets and vibrations are left out.", "method": "Plane-wave PAW DFT in VASP 6.6.1, in r²SCAN, HSE06 and PBEsol, all on that one structure, with a cutoff of 450 eV, real-space projectors, Gaussian smearing of 0.05 eV, the Γ point, and the Coulomb kernel cut off across the vacuum. The PAW files are Si_GW, N_GW, H, Hf_sv_GW and Cl_GW. Each energy is the difference of two self-consistent total energies, with and without the hole (ΔSCF). The hole is spherical and has no spin, and the rest of the core is frozen. The runs have no spin. The electron leaves the slab. Our own classical correction turns the thin slab, with a hole in every cell, into a thick solid with one hole. It treats the hole as a charge in a layered dielectric (after Komsa and Pasquarello, Phys. Rev. Lett. 110, 095505, 2013), whose permittivity is the slab's own answer to a field in r²SCAN. With a hole the bands' fillings are held, with few or no empty bands, so VASP's warnings of too few bands and of their order are expected. The energy is minimised until a step gains under 3 meV, or for at most 16 steps (twice, if those still gain over 30), in PBEsol from the ground state's orbitals, and then in each other functional from the last one's. That aims at the state which grows out of the ground state, though where the hole pulls an empty level down, electrons can drift into it. Charges are Bader's, from critic2, and count the hole's own. They're only a rough guide to a shift, since a hole makes its atom's basin swell, and the border between two atoms of one element moves easily. So a species' gain of Bader electrons overstates what the hole draws from the slab, most of all where its atom is bonded to the surface. A bond here is a distance within about 0.4 Å of the sum of two covalent radii.", "scale": "The calculation gives only differences, so each functional is made to match one measured line of each element, which no shift depends on: Hf 4f7/2 at 14.2 eV from the Fermi level in hafnium (as given by the X-Ray Data Booklet), with HSE06 made to match r²SCAN on HfCl4 gas instead; Cl 2p3/2 at 207.39 eV in HCl gas (as given by Beach, 1985); N 1s at 405.52 eV in NH3 gas (as given by Jana and Herbert, 2023); Si 2p3/2 at 107.1 eV in SiH4 gas (our estimate from the 107.3 eV that Ozaki et al., 2016 give for Si 2p, which we take for the doublet's centre). ", "known_errors": "Our lab check was on OH, water and small molecules on oxides, half of them on TiO₂. r²SCAN missed 14 measured shifts between two lines of one element in one sample by 0.30 eV on average, or 11% of their mean size (HSE06 by 0.31 eV and PBEsol by 0.29 eV), and by 1.1 at most, and had the right sign in 14 of the 14 of 0.2 eV or more. It missed 4 distances between lines of unlike elements by 0.34 eV on average, or 0.16% (HSE06 by 0.26 eV and PBEsol by 0.53 eV), and by 0.5 at most. That met our own marks. It had no case like this one, with such a species on this sort of substrate, so these values' errors may be larger. A transition metal's own line in a compound is less sure: r²SCAN missed 6 measured shifts of Ti, Cr, Fe and Co between gases by 0.45 eV on average, or 18% (HSE06 by 0.30 eV). The scale of Hf is set in a metallic crystal, and carries over to other materials less well. On such scales r²SCAN's binding energies of gases were off from measurements by -0.1 to +0.1 eV for Sn, -1.2 to -0.3 eV for Ti, -1.1 to -0.3 eV for Cr, +0.3 to +0.4 eV for Fe and +0.2 to +0.9 eV for Co (at most 0.3%), and no other element was tested. A distance between such a line and another element's has that error too, and shifts between like compounds should be surer. On the molecules by which we chose the PAW files, r²SCAN's shifts differed on average from those of all-electron PySCF, whose whole core relaxes, by 0.04 eV for Hf (2%; 3 molecules; 0.25 eV in the final-state part alone), 0.09 eV for Cl (3%; 7 molecules; 0.03 eV in the final-state part alone), 0.04 eV for N (1%; 8 molecules; 0.02 eV in the final-state part alone) and 0.18 eV for Si (7%; 6 molecules; 0.11 eV in the final-state part alone). In tests on a few insulators and semiconductors, a line moved by 0.03 eV on average and 0.16 at most with the holes twice as far apart, at the same coverage (21 holes, in PBEsol); by 0.03 eV on average and 0.10 at most with a thicker slab (9 holes, in PBEsol); by 0.01 eV on average and 0.08 at most with a finer k-mesh (15 holes, in PBEsol); by 0.03 eV on average and 0.13 at most with a cutoff of 600 eV and exact projectors (9 holes, in r²SCAN). Between our thin slabs of one compound, the distance of the substrate's own lines from each other varies by up to about 0.4 eV (0.7 in SrTiO₃). No shift of a surface species from a free molecule was checked against measurements, and such a one also has the error of the face's vacuum level. The lines are for this coverage, and include the field of the species in the other cells. In three PBEsol tests outside metals, a quarter of the coverage moved a line by 0.14 to 0.37 eV, or 14 to 27% of the species' change to the vacuum level. A line also depends on its structure: bonds 0.02 Å shorter moved one molecule's Hf 4f by 0.22 eV.", "doubts_on_the_structure": ["It counts as whole, but has 2 Hf–Cl bonds stretched by over 18%, and so has gone part of the way to a reaction."], "substrate": {"about": "Its own lines are of a hole on one atom near the clean slab's middle, which is only 2 Å under its outermost atoms, moved by their initial-state shifts to the mean of that element's atoms there.", "binding_energy_eV": {"Si 2p3/2": {"r²SCAN": 107.39, "HSE06": 107.44, "PBEsol": 107.27}, "N 1s": {"r²SCAN": 403.51, "HSE06": 403.59, "PBEsol": 403.66}}, "standard_deviation_of_those_atoms'_levels_in_r²SCAN_eV": {"Si": 0.34, "N": 0.62}, "electronic_permittivity_in_the_slab's_middle_in_r²SCAN": 4.0, "change_of_the_vacuum_level_from_the_clean_face's_in_r²SCAN_eV": -0.29}, "lines": [{"line": "Hf 4f7/2", "atom": "Hf1", "which_is": "Hf in HfCl4, bonded to 4 Cl, and to 2 N of the surface", "atoms_like_it_with_itself": 1, "bond_lengths_ang": {"Cl": [2.28, 2.31, 2.77, 2.77], "surface N": [2.33, 2.33]}, "height_over_the_clean_face's_outermost_heavy_atom_ang": 1.9, "rerun": "So r²SCAN and HSE06 were run again from r²SCAN's own ground state, which stops sooner, with less of that transfer, and those are the values here. Where a transfer is real, the first value may be the better one. PBEsol's correction for the images takes the new dipole too. At first r²SCAN gave 23.95 eV.", "doubt": "Its energy was slow to settle, probably as electrons drifted into a level that the hole pulls down. So every functional's value may include some or all of that transfer, and a measured line may be split, or lie higher. ", "binding_energy_eV": {"r²SCAN": 24.1, "HSE06": 24.17, "PBEsol": 23.63}, "shifts": [{"from": "free HfCl4's Hf bonded to 4 Cl", "eV": {"r²SCAN": -0.17, "HSE06": -0.1, "PBEsol": -0.25}, "initial-state_part_in_r²SCAN_eV": 1.31, "final-state_part_in_r²SCAN_eV": -1.48}], "in_r²SCAN": {"bader_charge_without_and_with_the_hole_e": [2.38, 2.33], "species'_gain_of_bader_electrons_with_the_hole": 0.46, "correction_for_the_hole's_images_already_included_eV": 2.21}}, {"line": "Cl 2p3/2", "atom": "Cl2", "which_is": "Cl in HfCl4, bonded to Hf, and to Si of the surface", "atoms_like_it_with_itself": 2, "bond_lengths_ang": {"Hf": [2.77], "surface Si": [2.13]}, "height_over_the_clean_face's_outermost_heavy_atom_ang": 2.5, "binding_energy_eV": {"r²SCAN": 206.21, "HSE06": 206.24, "PBEsol": 206.18}, "shifts": [{"from": "free HfCl4's Cl bonded to Hf", "eV": {"r²SCAN": 0.08, "HSE06": 0.09, "PBEsol": 0.04}, "initial-state_part_in_r²SCAN_eV": 1.27, "final-state_part_in_r²SCAN_eV": -1.19}], "in_r²SCAN": {"bader_charge_without_and_with_the_hole_e": [-0.72, 0.0], "species'_gain_of_bader_electrons_with_the_hole": 0.22, "correction_for_the_hole's_images_already_included_eV": 2.24}}, {"line": "Cl 2p3/2", "atom": "Cl3", "which_is": "Cl in HfCl4, bonded to Hf", "atoms_like_it_with_itself": 2, "bond_lengths_ang": {"Hf": [2.31]}, "height_over_the_clean_face's_outermost_heavy_atom_ang": 2.7, "binding_energy_eV": {"r²SCAN": 205.09, "HSE06": 205.12, "PBEsol": 205.11}, "shifts": [{"from": "free HfCl4's Cl bonded to Hf", "eV": {"r²SCAN": -1.04, "HSE06": -1.03, "PBEsol": -1.03}, "initial-state_part_in_r²SCAN_eV": 0.29, "final-state_part_in_r²SCAN_eV": -1.33}], "in_r²SCAN": {"bader_charge_without_and_with_the_hole_e": [-0.53, 0.1], "species'_gain_of_bader_electrons_with_the_hole": 0.22, "range_of_the_like_atoms'_initial-state_shifts_from_this_one_eV": [0.0, 0.24], "correction_for_the_hole's_images_already_included_eV": 2.3}}, {"line": "N 1s", "atom": "N4", "which_is": "surface N bonded to 3 Si, and to Hf of the species", "atoms_like_it_with_itself": 2, "bond_lengths_ang": {"Si": [1.75, 1.77, 1.84], "species Hf": [2.33]}, "height_over_the_clean_face's_outermost_heavy_atom_ang": 0.0, "binding_energy_eV": {"r²SCAN": 404.47, "HSE06": 404.63, "PBEsol": 404.58}, "shifts": [{"from": "the substrate's own line", "eV": {"r²SCAN": 0.96, "HSE06": 1.04, "PBEsol": 0.92}, "initial-state_part_in_r²SCAN_eV": 1.11, "final-state_part_in_r²SCAN_eV": -0.15}], "in_r²SCAN": {"bader_charge_without_and_with_the_hole_e": [-2.25, -1.72], "correction_for_the_hole's_images_already_included_eV": 2.03}}, {"line": "Si 2p3/2", "atom": "Si5", "which_is": "surface Si bonded to 3 N, and to Cl of the species", "atoms_like_it_with_itself": 2, "bond_lengths_ang": {"N": [1.67, 1.69, 1.77], "species Cl": [2.13]}, "height_over_the_clean_face's_outermost_heavy_atom_ang": 0.4, "binding_energy_eV": {"r²SCAN": 108.45, "HSE06": 108.55, "PBEsol": 108.28}, "shifts": [{"from": "the substrate's own line", "eV": {"r²SCAN": 1.06, "HSE06": 1.11, "PBEsol": 1.01}, "initial-state_part_in_r²SCAN_eV": 1.07, "final-state_part_in_r²SCAN_eV": -0.01}], "in_r²SCAN": {"bader_charge_without_and_with_the_hole_e": [3.04, 2.86], "correction_for_the_hole's_images_already_included_eV": 2.04}}], "agreement_of_the_functionals": {"shifts_whose_sign_they_agree_on": 4, "shifts_whose_sign_they_disagree_on": 0, "other_shifts_within_0.1_eV_of_zero_in_one_or_more": 1, "their_mean_span": "0.09 eV, or 13% of the shifts' mean size"}, "clean_face's_top_atoms'_binding_energies_in_r²SCAN_eV": ["N bonded to 2 Si, 0.0 Å deep: 400.91", "Si bonded to 3 N, 0.1 Å deep: 108.28", "N bonded to 3 Si, 0.4 Å deep: 403.96", "Si bonded to 4 N, 0.7 Å deep: 106.92", "Si bonded to 4 N, 0.6 Å deep: 108.38", "N bonded to 4 Si, 1.9 Å deep: 404.13"], "structure": {"about": "In Å, with z along the outward normal. The atoms with lines are numbered, and the rest of the species and the slab's nearest atoms follow.", "cell_ang": [[11.558, 0.0, 0.0], [-1.572, 11.451, 0.0], [0.0, 0.0, 20.0]], "atoms": ["Hf1 0.00 0.00 0.00", "Cl2 -2.31 1.42 0.57", "Cl3 -1.41 -1.62 0.85", "N4 -0.93 1.01 -1.88", "Si5 -2.63 1.39 -1.54", "Cl 1.07 1.23 1.59", "Cl 1.73 -2.09 0.57", "N -3.64 0.24 -2.21", "N -3.14 2.95 -1.94", "Si -0.31 -0.36 -2.78", "Si -0.04 2.27 -2.87", "Si 1.73 -2.41 -1.54", "N 1.12 -0.79 -1.88", "N 0.72 0.83 -3.82", "N -1.41 -1.60 -2.50", "N 0.86 3.16 -1.88", "N -1.23 2.96 -3.91", "Si -4.68 3.44 -2.44", "Si -2.13 4.08 -2.87", "N 3.35 -2.71 -1.94", "Si -3.19 -1.42 -2.63", "Si -5.35 0.48 -2.61", "N 0.72 -3.56 -2.21", "N -5.81 2.19 -2.38", "Si 2.26 0.26 -2.87"]}, "run_times": ["the ground state of a slab in VASP, in PBEsol and then r²SCAN and then HSE06, with its answer to a field (101 atoms): 1,038 s on 16 vCPUs (AMD EPYC).", "a core hole of a slab in VASP, in PBEsol and then r²SCAN and then HSE06, 5 runs (101 atoms): 439 to 749 s each on 16 vCPUs (AMD EPYC, Intel Xeon).", "a core hole of a slab in VASP, in r²SCAN and then HSE06 (101 atoms): 635 s on 16 vCPUs (AMD EPYC)."]}